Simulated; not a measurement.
{"formula": "Ca4SbAsO", "space_group": "I4mm", "property": "Raman spectrum", "method": {"name": "harmonic modes at Γ, from force constants, Born charges and Raman tensors by perturbation theory in r²SCAN, with Placzek's formula for a powder's areas at 532 nm and 300 K, off resonance", "program": "The DFT code, with our own scripts for the modes, their symmetries and their areas", "known_error": "In our tests on 40 insulators, half of 110 measured Raman lines were met within 1.4%, and nine in ten within 7%; the line of largest area was the one that is measured strongest in 8 of 10 crystals (whose spectra we took from memory), and no efficiency was set against a measured one."}, "notes": ["Strongest means of largest area. Widths aren't calculated, and a narrow line may stand taller.", "Only a few kinds of bond are examined in naming a mode's motion, so it may also stretch others.", "The values leave out spin–orbit coupling.", "The remaining notes are on the crystal's structure and ground state.", "The gap in r²SCAN is typically 20 to 30% too narrow, by our tests.", "With spin–orbit coupling a gap in r²SCAN is usually too narrow, so it needn't be nearer the real one than the gap without."], "caution": "Some of these results are doubtful; see the notes after them.", "values": {"lines_allowed_by_symmetry": 12, "strongest_line_cm-1": 142, "strongest_line_percent_of_area": 25, "strongest_line_efficiency_1e-9_per_cm_per_sr": 140, "total_efficiency_1e-9_per_cm_per_sr": 560, "lines": [{"frequency_cm-1": 91, "symmetry": "E", "area_percent_of_strongest": 52, "kinetic_energy_and_motion": "Sb 47%, As 37%"}, {"frequency_cm-1": 112, "symmetry": "E", "area_percent_of_strongest": 27, "kinetic_energy_and_motion": "Ca 72%, As 23%"}, {"frequency_cm-1": 132, "symmetry": "A1", "area_percent_of_strongest": 96, "kinetic_energy_and_motion": "Ca 48%, Sb 29%, As 16%"}, {"frequency_cm-1": 142, "symmetry": "E", "area_percent_of_strongest": 100, "kinetic_energy_and_motion": "Ca 85%"}, {"frequency_cm-1": 146, "symmetry": "B1", "area_percent_of_strongest": "<1", "kinetic_energy_and_motion": "Ca 100%"}, {"frequency_cm-1": 150, "symmetry": "E", "area_percent_of_strongest": 51, "kinetic_energy_and_motion": "Ca 76%"}, {"frequency_cm-1": 154, "symmetry": "A1", "area_percent_of_strongest": 32, "kinetic_energy_and_motion": "Ca 45%, Sb 38%"}, {"frequency_cm-1": 177, "symmetry": "A1", "area_percent_of_strongest": 10, "kinetic_energy_and_motion": "As 61%, Ca 38%"}, {"frequency_cm-1": 247, "symmetry": "A1", "area_percent_of_strongest": 16, "kinetic_energy_and_motion": "Ca 93%"}, {"frequency_cm-1": 253, "symmetry": "E", "area_percent_of_strongest": 2, "kinetic_energy_and_motion": "Ca 87%"}, {"frequency_cm-1": 327, "symmetry": "A1", "area_percent_of_strongest": 13, "kinetic_energy_and_motion": "O 66%, Ca 34%"}, {"frequency_cm-1": 378, "symmetry": "E", "area_percent_of_strongest": 4, "kinetic_energy_and_motion": "O 79%, Ca 21%; stretches Ca–O"}], "optical_modes_by_where_symmetry_allows_them": {"Raman": "B1", "Raman and infrared": "5A1 + 6E"}, "mean_electronic_permittivity": 7.23}, "structure": {"cell": {"a": 4.594, "c": 16.121}, "sites": [["Ca", "2a", 0, 0, 0], ["Ca", "2a", 0, 0, 0.3458], ["Ca", "4b", 0, 0.5, 0.1581], ["Sb", "2a", 0, 0, 0.8026], ["As", "2a", 0, 0, 0.5286], ["O", "2a", 0, 0, 0.1462]], "relaxed_in": "r²SCAN", "starting_structure": "a calculated one, made by putting other elements into a structure from the Materials Project or the Crystallography Open Database and relaxing it with the learned potential PET-OMat"}, "ground_state": {"method": "r²SCAN", "program": "dft", "energy_above_hull_meV_per_atom": 1, "magnetic_order": "none"}, "notes_on_the_results": {"notes": ["The line at 132 cm⁻¹ is 96% as strong as the strongest, so a small error could make them change places.", "For the three strongest lines, the sites with at least 15% of the kinetic energy are: Ca2 (53%) and Ca3 (32%) in the E line at 142 cm⁻¹; Ca2 (47%), Sb (29%) and As (16%) in the A1 line at 132 cm⁻¹; Sb (47%) and As (37%) in the E line at 91 cm⁻¹. An element's sites are numbered in the structure's order.", "With a least direct gap of only 1.70 eV in r²SCAN, the Raman strengths are rough, and in our test a gap of 1.2 eV gave ZnO the wrong strongest line. They grow fast as a gap narrows, so any error in the gap shows in them, and a laser of 2.33 eV that is near the real gap, or above it, gives other strengths, by resonance.", "Polar modes are given at their transverse frequencies, with only the Raman area that is scattered within about 15 cm⁻¹ of those. Their longitudinal and oblique waves scatter at other frequencies, up to 422 cm⁻¹, and are left out of the lines, the total and the shares.", "A separate calculation of its harmonic spectrum, by frozen waves, found no imaginary mode at its own wavevectors."]}, "run_times": {"this_property": ["r²SCAN DFPT Γ-point phonons, permittivity and Born charges with their ground state (7 atoms, 100 k-points, 600-point k-mesh for the density and further k-points of its own for the field's response): 48 s on 16 vCPUs (AMD EPYC).", "r²SCAN DFPT Raman tensors and χ⁽²⁾ with their ground state (7 atoms, 5×5×5 k-mesh, 13×13×13 k-mesh for the density and further k-points of its own for the field's response): 5.6 min on 16 vCPUs (Intel Xeon).", "Together these used 1.7 vCPU-hours."]}}